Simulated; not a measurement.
{"formula": "PTeCl9", "space_group": "Ima2", "property": "band gap under pressure", "method": {"name": "r²SCAN+rVV10, from cells of slightly less and more volume with the shape and atoms relaxed, at 0 K", "program": "dft", "known_error": "In our tests of r²SCAN on nine mostly stiff crystals without moments, the gap's dE/d ln V was on average 1.0 eV from the measured one and its dE/dP 7 meV per GPa, though a soft crystal's error per GPa can be many times that."}, "notes": ["Its molecules, chains or layers are only weakly bound to one another, so the modulus, and any slope per GPa, is rough.", "The slopes leave out spin–orbit coupling, which can change them.", "The remaining notes are on the crystal's structure and ground state.", "The gap of a halide in r²SCAN+rVV10 is typically 25 to 35% too narrow, by our tests."], "caution": "Some of these results are doubtful; see the notes after them.", "values": {"gap_slope_with_pressure_meV_per_GPa": 17.7, "gap_slope_with_log_volume_eV": -0.24, "least_direct_gap_slope_with_log_volume_eV": -0.39, "hydrostatic_bulk_modulus_GPa": 13.8}, "structure": {"cell": {"a": 16.646, "b": 12.184, "c": 11.989}, "sites": [["P", "8c", 0.0094, 0.2237, 0], ["Te", "4b", 0.25, 0.035, 0.2921], ["Te", "4b", 0.25, 0.5984, 0.2144], ["Cl", "4b", 0.25, 0.0987, 0.7195], ["Cl", "4b", 0.25, 0.1252, 0.1121], ["Cl", "4b", 0.25, 0.199, 0.4011], ["Cl", "4b", 0.25, 0.5828, 0.9836], ["Cl", "4b", 0.25, 0.6105, 0.4129], ["Cl", "4b", 0.25, 0.6732, 0.6932], ["Cl", "8c", 0.0525, 0.6304, 0.6006], ["Cl", "8c", 0.0635, 0.6848, 0.9145], ["Cl", "8c", 0.0721, 0.1293, 0.9004], ["Cl", "8c", 0.0822, 0.1836, 0.5855], ["Cl", "8c", 0.098, 0.5884, 0.2159], ["Cl", "8c", 0.0985, 0.0462, 0.2895]], "relaxed_in": "r²SCAN+rVV10", "starting_structure": "a measured one from the Crystallography Open Database"}, "ground_state": {"method": "r²SCAN+rVV10", "program": "dft", "energy_above_hull_meV_per_atom": 0, "band_gap_eV": 2.22, "band_gap_with_spin_orbit_eV": 2.21, "magnetic_order": "none"}, "notes_on_the_results": {"notes": ["With 2% less and more volume (steps of 0.02 in ln V), and the shape and atoms relaxed, the pressure changes by +0.30 and −0.25 GPa, which is a bulk modulus of 13.8 GPa. Each 1% of volume changes a by 0.33%, b by 0.32% and c by 0.35%.", "The r²SCAN+rVV10 gap changes by +4 meV when squeezed and by −5 meV when stretched, so dE/d ln V is −0.24 eV and dE/dP is 17.7 meV per GPa.", "The least direct gap changes by +7 meV when squeezed and by −9 meV when stretched, so its dE/d ln V is −0.39 eV and its dE/dP is 28.0 meV per GPa.", "A slope of under 1 eV in the volume is within the method's error, so even its sign is unsure."]}, "run_times": {"this_property": ["r²SCAN+rVV10 relaxation in a fixed cell, 6 runs (44 atoms, 45 k-points): from 48 s (3 steps) to 4.9 min (6 steps) on 16 vCPUs, summing to 16 min.", "r²SCAN+rVV10 single point with band energies, 3 runs (44 atoms, 2×2×2 k-mesh, bands at 15 k-points): 15 to 44 s each on 16 vCPUs, summing to 98 s.", "Together these used 4.6 vCPU-hours."]}}